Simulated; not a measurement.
{"material": "NaSbO₃/PbZr₀.₂₅Ge₀.₇₅O₃ on PbZr₀.₂₅Ge₀.₇₅O₃(001)", "family": "junctions of perovskite oxides", "design": {"substrate": "PbZr0.25Ge0.75O3", "face": "001", "first": "NaSbO3", "second": "PbZr0.25Ge0.75O3"}, "junction": "NaSbO₃/PbZr₀.₂₅Ge₀.₇₅O₃ on PbZr₀.₂₅Ge₀.₇₅O₃(001)", "structure": "perovskite", "substrate": "PbZr₀.₂₅Ge₀.₇₅O₃", "face": "(001)", "method": {"program": "dft", "version": "0.2.0 for most permittivities and relaxations of superlattices", "settings": "PAW at 520 eV. Each layer is relaxed in r²SCAN as a strained bulk crystal. Its band edges are those of a dielectric-dependent hybrid, which is PBE0 with its share of exact exchange set once to the inverse of the layer's electronic permittivity in r²SCAN. r²SCAN adds the shifts from a finer k-mesh and from spin–orbit coupling. The potentials at the atoms of an r²SCAN superlattice line up the two layers, whose middles are held while the interfaces relax, and the barriers are the mean of its two interfaces'."}, "check_against_measurements": {"summary": "The barrier for holes was compared with five measured junctions (Schafranek et al., 2011; Treske et al., 2015; Baniecki et al., 2017; Kim et al., 2019; Hoffmann et al., 2026), which are too few for a verdict. Two of the five are photoemission values that their authors think 0.3 and 0.4 eV too small, and two more junctions were left out since laboratories disagree. Its mean error was 0.58 eV in a value, more than the measured values' mean size of 0.34 eV, and 0.43 eV in a change between two junctions, which beats predicting no change (0.73 eV) only through one of the five. Two barriers calculated as 1.1 eV were measured as 0.16 and 0.30 eV, and one calculated as −0.54 eV as 0.15 eV. HSE06, which hadn't been chosen beforehand, did better on the same five, with 0.37 eV in a value and 0.16 eV in a change. The barrier for electrons did worse than predicting no change, with a mean error of 1.2 eV on six junctions, whose values were derived from valence offsets and gaps, or from tunnelling fits that their authors call underestimates (Kim et al., 2017 and 2019; Cho et al., 2021). Alloys and the gaps are unchecked.", "properties": {"barrier for holes": {"bar": "missed, with too few cases, an error in a change of 0.43 eV, against a bar of 0.35 and 0.73 for predicting no change, and an error in a value of 0.58 eV, against a bar of 0.17", "least_change_taken_as_resolved": "0.75 eV"}}, "failed": {"barrier for electrons": "an error in a change of 0.83 eV, against a bar of 0.13 and 0.27 for predicting no change"}}, "warnings": "An alloy is one small ordered cell, the interfaces are undoped, and the atoms don't vibrate. Whether a layer could be grown, or would relax its strain, separate or take another structure, is untested. Each bulk layer keeps a centre of inversion, so a ferroelectric is calculated unpolarised. The superlattice's free planes can polarise. In five junctions with a titanate, barring their moves in the plane changed the r²SCAN line-up by up to 0.05 eV. Relaxed in the DFT code's r²SCAN, eleven alloys' lattice constants lay from 0.1% below to 0.8% above the interpolated ones, so an alloy's strains can be out by that much. Two B cations in equal amounts are in rock-salt order, whose gap may be far from a random alloy's. The layers share an AO plane at one interface and a BO₂ plane at the other, and the barriers are the mean of the two. Those planes leave no charge even where the cations' valences differ, so any electron gas is left out.", "definitions": "The barrier for electrons is the second layer's conduction edge less the first's, and that for holes is the first's valence edge less the second's. Of the four methods, the last is the result, and the only one that the check against measurements speaks of. The substrate only sets the lattice in the plane. Strain is positive under tension, against a lattice that in an alloy is interpolated linearly between calculated ones.", "barriers_from_the_first_layer_into_the_second_eV": {"r²SCAN": {"electrons": 1.493, "holes": -0.684}, "HSE06": {"electrons": 1.743, "holes": -1.026}, "dielectric-dependent hybrid": {"electrons": 1.499, "holes": -1.421}, "that hybrid with spin–orbit coupling": {"electrons": 1.408, "holes": -1.415}}, "calculated_alignment": "staggered (type II)", "layers": [{"material": "NaSbO₃", "is_an_ordered_model_of_an_alloy": false, "strains_along_the_cell_vectors_in_the_plane_percent": [2.01, 2.01], "principal_strains_in_the_plane_percent": [2.01, 2.01], "strain_along_the_growth_percent": -0.57, "mean_bonds_A": {"Sb–O": 1.996}, "mean_B_O_B_angles_degrees": {"in the plane": 154.1, "across the plane": 150.3}, "electronic_permittivity_r2scan": 4.06, "share_of_exact_exchange": 0.247, "orbitals_of_the_edges_r2scan": {"valence": {"O 2p": 0.997}, "conduction": {"O 2s": 0.165, "O 2p": 0.467, "Sb 5s": 0.307, "Na 3s": 0.059}}, "gap_eV": {"r²SCAN": 1.711, "HSE06": 2.556, "dielectric-dependent hybrid": 3.248, "that hybrid with spin–orbit coupling": 3.252}, "structure_before_relaxing_A": {"symbols": ["O", "O", "O", "O", "O", "O", "O", "O", "O", "O", "O", "O", "Sb", "Sb", "Sb", "Sb", "Na", "Na", "Na", "Na"], "cell": [[5.535, 0.0, 0.0], [0.0, 5.535, 0.0], [0.0, 0.0, 7.581978]], "positions": [[1.245375, 1.522125, -0.189562], [4.012875, 1.245375, 0.189562], [1.522125, 4.289625, -0.189562], [4.289625, 4.012875, 0.189562], [0.276731, 0.0, 1.895494], [2.490769, 2.7675, 1.895494], [1.245375, 1.522125, 3.980551], [4.012875, 1.245375, 3.601426], [1.522125, 4.289625, 3.980551], [4.289625, 4.012875, 3.601426], [-0.276731, 0.0, 5.686483], [3.044231, 2.7675, 5.686483], [0.0, 0.0, 0.0], [2.7675, 2.7675, 0.0], [0.0, 0.0, 3.790989], [2.7675, 2.7675, 3.790989], [2.7675, 0.0, 1.895494], [0.0, 2.7675, 1.895494], [2.7675, 0.0, 5.686483], [0.0, 2.7675, 5.686483]]}, "structure_after_relaxing_A": {"symbols": ["O", "O", "O", "O", "O", "O", "O", "O", "O", "O", "O", "O", "Sb", "Sb", "Sb", "Sb", "Na", "Na", "Na", "Na"], "cell": [[5.535, 0.0, 0.0], [0.0, 5.535, 0.0], [0.0, 0.0, 7.629307]], "positions": [[1.174814, 1.582985, 7.28429], [3.942314, 1.184515, 0.345017], [1.592686, 4.350485, 7.28429], [4.360186, 3.952015, 0.345017], [0.492635, 0.116504, 1.907327], [2.274865, 2.884004, 1.907327], [1.174814, 1.582985, 4.159671], [3.942314, 1.184515, 3.469636], [1.592686, 4.350485, 4.159671], [4.360186, 3.952015, 3.469636], [5.042365, -0.116504, 5.72198], [3.260135, 2.650996, 5.72198], [0.0, -0.0, -0.0], [2.7675, 2.7675, -0.0], [0.0, -0.0, 3.814653], [2.7675, 2.7675, 3.814653], [2.812777, -0.184756, 1.907327], [-0.045277, 2.582744, 1.907327], [2.722223, 0.184756, 5.72198], [0.045277, 2.952256, 5.72198]]}}, {"material": "PbZr₀.₂₅Ge₀.₇₅O₃", "is_an_ordered_model_of_an_alloy": true, "strains_along_the_cell_vectors_in_the_plane_percent": [0.0, 0.0], "principal_strains_in_the_plane_percent": [0.0, 0.0], "strain_along_the_growth_percent": 0.44, "mean_bonds_A": {"Zr–O": 2.073, "Ge–O": 1.923}, "mean_B_O_B_angles_degrees": {"in the plane": 178.2, "across the plane": 177.1}, "electronic_permittivity_r2scan": 5.89, "share_of_exact_exchange": 0.17, "orbitals_of_the_edges_r2scan": {"valence": {"O 2p": 0.688, "Ge 4p": 0.014, "Pb 6s": 0.291}, "conduction": {"O 2s": 0.121, "O 2p": 0.194, "Zr 5s": 0.021, "Zr 4d": 0.01, "Ge 4s": 0.548, "Pb 6s": 0.009, "Pb 6p": 0.09}}, "gap_eV": {"r²SCAN": 2.52, "HSE06": 3.273, "dielectric-dependent hybrid": 3.325, "that hybrid with spin–orbit coupling": 3.245}, "structure_before_relaxing_A": {"symbols": ["O", "O", "O", "O", "O", "O", "O", "O", "O", "O", "O", "O", "Zr", "Ge", "Ge", "Ge", "Pb", "Pb", "Pb", "Pb"], "cell": [[5.535, 0.0, 0.0], [0.0, 5.535, 0.0], [0.0, 0.0, 7.827]], "positions": [[1.245375, 1.522125, -0.195692], [4.012875, 1.245375, 0.195692], [1.522125, 4.289625, -0.195692], [4.289625, 4.012875, 0.195692], [0.276726, 0.0, 1.95675], [2.490774, 2.7675, 1.95675], [1.245375, 1.522125, 4.109192], [4.012875, 1.245375, 3.717808], [1.522125, 4.289625, 4.109192], [4.289625, 4.012875, 3.717808], [-0.276726, 0.0, 5.87025], [3.044226, 2.7675, 5.87025], [0.0, 0.0, 0.0], [2.7675, 2.7675, 0.0], [0.0, 0.0, 3.9135], [2.7675, 2.7675, 3.9135], [2.7675, 0.0, 1.95675], [0.0, 2.7675, 1.95675], [2.7675, 0.0, 5.87025], [0.0, 2.7675, 5.87025]]}, "structure_after_relaxing_A": {"symbols": ["O", "O", "O", "O", "O", "O", "O", "O", "O", "O", "O", "O", "Zr", "Ge", "Ge", "Ge", "Pb", "Pb", "Pb", "Pb"], "cell": [[5.535, 0.0, 0.0], [0.0, 5.535, 0.0], [-0.008408, 8.5e-05, 7.861425]], "positions": [[1.453349, 1.45547, 7.832974], [4.079506, 1.461639, 0.025081], [1.447086, 4.073446, 7.836345], [4.073243, 4.079615, 0.028451], [0.031552, 0.002464, 2.091504], [2.698555, 2.763173, 2.04851], [1.371279, 1.389661, 3.965486], [4.140569, 1.374983, 3.900461], [1.386024, 4.160102, 3.960964], [4.155314, 4.145424, 3.895939], [5.49504, -0.002379, 5.769921], [2.828037, 2.771912, 5.812915], [0.0, -0.0, -0.0], [2.7675, 2.7675, -0.0], [-0.004204, 4.3e-05, 3.930713], [2.763296, 2.767543, 3.930713], [2.778535, 0.00185, 2.059857], [0.032741, 2.767928, 2.059183], [2.748057, -0.001765, 5.801568], [-0.041148, 2.767158, 5.802242]]}}], "superlattice": {"thicknesses_A": {"NaSbO₃": 21.0, "PbZr₀.₂₅Ge₀.₇₅O₃": 25.5}, "atoms_held": [1, 3, 6, 8, 11, 14, 17, 20, 23, 26, 29, 31, 34, 36, 39, 42, 45, 48, 51, 53, 56, 59, 63, 66, 70, 73, 76, 79, 82, 85, 89, 92, 95, 98, 102, 105, 108, 111, 115, 118], "structure_before_relaxing_A": {"symbols": ["O", "O", "O", "O", "O", "O", "O", "O", "O", "O", "O", "O", "O", "O", "O", "O", "O", "O", "O", "O", "O", "O", "O", "O", "O", "O", "O", "O", "O", "O", "O", "O", "O", "Sb", "Sb", "Sb", "Sb", "Sb", "Sb", "Sb", "Sb", "Sb", "Sb", "Sb", "Na", "Na", "Na", "Na", "Na", "Na", "Na", "Na", "Na", "Na", "Na", "O", "O", "O", "O", "O", "O", "O", "O", "O", "O", "O", "O", "O", "O", "O", "O", "O", "O", "O", "O", "O", "O", "O", "O", "O", "O", "O", "O", "O", "O", "O", "O", "O", "O", "O", "O", "O", "O", "O", "Zr", "Zr", "Zr", "Ge", "Ge", "Ge", "Ge", "Ge", "Ge", "Ge", "Ge", "Ge", "Ge", "Pb", "Pb", "Pb", "Pb", "Pb", "Pb", "Pb", "Pb", "Pb", "Pb", "Pb", "Pb", "Pb"], "cell": [[5.535, 0.0, 0.0], [0.0, 5.535, 0.0], [-0.027326, 0.000276, 46.530226]], "positions": [[1.147488, 1.583261, 46.185209], [1.174814, 1.582985, 7.28429], [1.174814, 1.582985, 14.913597], [3.942314, 1.184515, 7.974324], [3.942314, 1.184515, 15.603631], [1.56536, 4.350761, 46.185209], [1.592686, 4.350485, 7.28429], [1.592686, 4.350485, 14.913597], [4.360186, 3.952015, 7.974324], [4.360186, 3.952015, 15.603631], [0.492635, 0.116504, 1.907327], [0.492635, 0.116504, 9.536634], [0.492635, 0.116504, 17.165941], [2.274865, 2.884004, 1.907327], [2.274865, 2.884004, 9.536634], [2.274865, 2.884004, 17.165941], [1.174814, 1.582985, 4.159671], [1.174814, 1.582985, 11.788978], [1.174814, 1.582985, 19.418285], [3.942314, 1.184515, 3.469636], [3.942314, 1.184515, 11.098943], [3.942314, 1.184515, 18.72825], [1.592686, 4.350485, 4.159671], [1.592686, 4.350485, 11.788978], [1.592686, 4.350485, 19.418285], [4.360186, 3.952015, 3.469636], [4.360186, 3.952015, 11.098943], [4.360186, 3.952015, 18.72825], [5.042365, 5.418496, 5.72198], [5.042365, 5.418496, 13.351287], [3.260135, 2.650996, 5.72198], [3.260135, 2.650996, 13.351287], [3.260135, 2.650996, 20.980594], [-0.0, 0.0, 0.0], [-0.0, 5.535, 7.629307], [-0.0, 5.535, 15.258614], [2.7675, 2.7675, 7.629307], [2.7675, 2.7675, 15.258614], [-0.0, 5.535, 3.814653], [-0.0, 5.535, 11.44396], [-0.0, 5.535, 19.073267], [2.7675, 2.7675, 3.814653], [2.7675, 2.7675, 11.44396], [2.7675, 2.7675, 19.073267], [2.812777, 5.350244, 1.907327], [2.812777, 5.350244, 9.536634], [2.812777, 5.350244, 17.165941], [5.489723, 2.582744, 1.907327], [5.489723, 2.582744, 9.536634], [5.489723, 2.582744, 17.165941], [2.722223, 0.184756, 5.72198], [2.722223, 0.184756, 13.351287], [0.045277, 2.952256, 5.72198], [0.045277, 2.952256, 13.351287], [0.045277, 2.952256, 20.980594], [1.459655, 1.455406, 22.917499], [1.451247, 1.455491, 30.778924], [1.442839, 1.455576, 38.640349], [4.077404, 1.46166, 22.971031], [4.068996, 1.461745, 30.832456], [4.060588, 1.46183, 38.693881], [4.079506, 1.461639, 0.025081], [1.453392, 4.073382, 22.92087], [1.444984, 4.073467, 30.782295], [1.436576, 4.073552, 38.64372], [4.071141, 4.079636, 22.974401], [4.062733, 4.079721, 30.835826], [4.054325, 4.079806, 38.697251], [4.073243, 4.079615, 0.028451], [0.02945, 0.002485, 25.037454], [0.021042, 0.00257, 32.898879], [0.012634, 0.002655, 40.760304], [2.696453, 2.763194, 24.99446], [2.688045, 2.763279, 32.855885], [2.679637, 2.763364, 40.71731], [1.369177, 1.389682, 26.911436], [1.360769, 1.389767, 34.772861], [1.352361, 1.389852, 42.634286], [4.138467, 1.375004, 26.846411], [4.130059, 1.375089, 34.707836], [4.121651, 1.375174, 42.569261], [1.383922, 4.160123, 26.906914], [1.375514, 4.160208, 34.768339], [1.367106, 4.160293, 42.629764], [4.153212, 4.145445, 26.841889], [4.144804, 4.14553, 34.703314], [4.136396, 4.145615, 42.564739], [5.501346, 5.532557, 20.854446], [5.492938, 5.532642, 28.715871], [5.48453, 5.532727, 36.577296], [5.476122, 5.532812, 44.438721], [2.825935, 2.771933, 28.758865], [2.817527, 2.772018, 36.62029], [2.809119, 2.772103, 44.481715], [-0.002102, 5.535021, 22.94595], [-0.01051, 5.535106, 30.807375], [-0.018918, 5.535191, 38.6688], [2.765398, 2.767521, 22.94595], [2.75699, 2.767606, 30.807375], [2.748582, 2.767691, 38.6688], [2.7675, 2.7675, -0.0], [-0.006306, 5.535064, 26.876663], [-0.014714, 5.535149, 34.738088], [-0.023122, 5.535234, 42.599513], [2.761194, 2.767564, 26.876663], [2.752786, 2.767649, 34.738088], [2.744378, 2.767734, 42.599513], [2.776433, 0.001871, 25.005807], [2.768025, 0.001956, 32.867232], [2.759617, 0.002041, 40.728657], [0.030639, 2.767949, 25.005133], [0.022231, 2.768034, 32.866558], [0.013823, 2.768119, 40.727983], [2.754363, 5.533171, 20.886093], [2.745955, 5.533256, 28.747518], [2.737547, 5.533341, 36.608943], [2.729139, 5.533426, 44.470368], [5.49175, 2.767179, 28.748192], [5.483342, 2.767264, 36.609617], [5.474934, 2.767349, 44.471042]]}, "structure_after_relaxing_A": {"symbols": ["O", "O", "O", "O", "O", "O", "O", "O", "O", "O", "O", "O", "O", "O", "O", "O", "O", "O", "O", "O", "O", "O", "O", "O", "O", "O", "O", "O", "O", "O", "O", "O", "O", "Sb", "Sb", "Sb", "Sb", "Sb", "Sb", "Sb", "Sb", "Sb", "Sb", "Sb", "Na", "Na", "Na", "Na", "Na", "Na", "Na", "Na", "Na", "Na", "Na", "O", "O", "O", "O", "O", "O", "O", "O", "O", "O", "O", "O", "O", "O", "O", "O", "O", "O", "O", "O", "O", "O", "O", "O", "O", "O", "O", "O", "O", "O", "O", "O", "O", "O", "O", "O", "O", "O", "O", "Zr", "Zr", "Zr", "Ge", "Ge", "Ge", "Ge", "Ge", "Ge", "Ge", "Ge", "Ge", "Ge", "Pb", "Pb", "Pb", "Pb", "Pb", "Pb", "Pb", "Pb", "Pb", "Pb", "Pb", "Pb", "Pb"], "cell": [[5.535, 0.0, 0.0], [0.0, 5.535, 0.0], [-0.027326, 0.000276, 46.530226]], "positions": [[1.319621, 1.477991, 46.290104], [1.174814, 1.582985, 7.28429], [1.178265, 1.585011, 14.893444], [3.942314, 1.184515, 7.974324], [3.946403, 1.185722, 15.594565], [1.415557, 4.189667, 46.291162], [1.592686, 4.350485, 7.28429], [1.59731, 4.354298, 14.922896], [4.360186, 3.952015, 7.974324], [4.36375, 3.957147, 15.598355], [0.445354, 0.090806, 1.915986], [0.492635, 0.116504, 9.536634], [0.486495, 0.158192, 17.134139], [2.350089, 2.853449, 1.85663], [2.274865, 2.884004, 9.536634], [2.293718, 2.84606, 17.153559], [1.16752, 1.586489, 4.133674], [1.174814, 1.582985, 11.788978], [1.156587, 1.609372, 19.38911], [3.928287, 1.160824, 3.466182], [3.942314, 1.184515, 11.098943], [3.924063, 1.161283, 18.768065], [1.593936, 4.351501, 4.127495], [1.592686, 4.350485, 11.788978], [1.606795, 4.372811, 19.263024], [4.375124, 3.939426, 3.462719], [4.360186, 3.952015, 11.098943], [4.355976, 3.95677, 18.708225], [5.042339, 5.41691, 5.726302], [5.042365, 5.418496, 13.351287], [3.246589, 2.653026, 5.709779], [3.260135, 2.650996, 13.351287], [3.122175, 2.82224, 20.995055], [-0.011061, 0.008005, 0.033323], [0.0, 5.535, 7.629307], [0.000139, 5.541436, 15.2397], [2.7675, 2.7675, 7.629307], [2.771635, 2.765951, 15.251388], [-0.009963, 5.537145, 3.823364], [0.0, 5.535, 11.44396], [0.003801, 5.532149, 19.017451], [2.771171, 2.766028, 3.778791], [2.7675, 2.7675, 11.44396], [2.770404, 2.760496, 19.068479], [2.787247, 5.384774, 1.840158], [2.812777, 5.350244, 9.536634], [2.804273, 5.344276, 17.137882], [5.513376, 2.666357, 1.831556], [5.489723, 2.582744, 9.536634], [5.506125, 2.600055, 17.146211], [2.717783, 0.185083, 5.70217], [2.722223, 0.184756, 13.351287], [0.044535, 2.947151, 5.70607], [0.045277, 2.952256, 13.351287], [0.011672, 2.830297, 21.173801], [1.447274, 1.499434, 22.867253], [1.451247, 1.455491, 30.778924], [1.432045, 1.476476, 38.634826], [4.079851, 1.470821, 23.105431], [4.068996, 1.461745, 30.832456], [4.059554, 1.473294, 38.683503], [4.065569, 1.376315, 0.202223], [1.473964, 4.09993, 22.881137], [1.444984, 4.073467, 30.782295], [1.443891, 4.08024, 38.638758], [4.067185, 4.113526, 23.13858], [4.062733, 4.079721, 30.835826], [4.039331, 4.089507, 38.710654], [4.162255, 4.098368, 0.178371], [0.073545, 0.040063, 25.07793], [0.021042, 0.00257, 32.898879], [0.035291, 0.041113, 40.788739], [2.62176, 2.831212, 25.031525], [2.688045, 2.763279, 32.855885], [2.60684, 2.859043, 40.8217], [1.355601, 1.421792, 26.983762], [1.360769, 1.389767, 34.772861], [1.318595, 1.464832, 42.738096], [4.149185, 1.430072, 26.848061], [4.130059, 1.375089, 34.707836], [4.14757, 1.392106, 42.560406], [1.376734, 4.185203, 26.974164], [1.375514, 4.160208, 34.768339], [1.316857, 4.251944, 42.750894], [4.129601, 4.196967, 26.83384], [4.144804, 4.14553, 34.703314], [4.094395, 4.197238, 42.567889], [5.296405, 5.441926, 20.940336], [5.458759, 5.559988, 28.732881], [5.48453, 5.532727, 36.577296], [5.330052, 5.594262, 44.56621], [2.842216, 2.837467, 28.778596], [2.817527, 2.772018, 36.62029], [2.875236, 2.838255, 44.564356], [0.008216, 5.557378, 22.997681], [-0.01051, 5.535106, 30.807375], [-0.022149, 5.539964, 38.696924], [2.786087, 2.778838, 22.997509], [2.75699, 2.767606, 30.807375], [2.751747, 2.759923, 38.592871], [2.755205, 2.745639, 0.055603], [0.00797, 5.530788, 26.904473], [-0.014714, 5.535149, 34.738088], [-0.041453, 5.53338, 42.655955], [2.74581, 2.733984, 26.90413], [2.752786, 2.767649, 34.738088], [2.811819, 2.696351, 42.666651], [2.807159, -0.096559, 25.052916], [2.768025, 0.001956, 32.867232], [2.769074, -0.183948, 40.775084], [0.011941, 2.741405, 25.0329], [0.022231, 2.768034, 32.866558], [0.104521, 2.708396, 40.786137], [2.768494, 5.548435, 21.156765], [2.758057, 5.440163, 28.768658], [2.737547, 5.533341, 36.608943], [2.7165, 5.433918, 44.545861], [5.495958, 2.727618, 28.763822], [5.483342, 2.767264, 36.609617], [5.583195, 2.75686, 44.552797]]}}, "run_times": ["r²SCAN relaxation of a strained layer in the DFT code, 4 runs (20 atoms): 28 to 108 s each on 16 vCPUs (AMD EPYC, Intel Xeon).", "r²SCAN bands and permittivity of a strained layer in the DFT code, 2 runs (20 atoms): 123 to 182 s each on 16 vCPUs (Intel Xeon).", "r²SCAN, HSE06, dielectric-dependent hybrid and spin–orbit levels of a strained layer in the DFT code, 2 runs (20 atoms): 146 to 310 s each on 16 vCPUs (Intel Xeon).", "r²SCAN relaxation of the superlattice (120 atoms): 440 s on 16 vCPUs (Intel Xeon)."]}